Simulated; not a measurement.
{"formula": "Ta(NH3)3F5", "space_group": "P2_1/c", "property": "Bader charges", "method": {"name": "r²SCAN+rVV10, with Bader's analysis of the density", "program": "our DFT code", "known_error": "In our tests on over 100 crystals, our DFT code's and VASP's mean charges of an element differed by 0.01 e in the median, and by about 0.3 e at most, in perchlorates, where our DFT code's match a calculation with all the electrons."}, "notes": ["A Bader charge is not an oxidation state: in a salt it's usually smaller, and in an alloy it also counts how the atoms share the space.", "Our own script averages the atoms' charges, and gives any maximum of the density on a bond between two like atoms of a non-metal or metalloid to those atoms.", "The values leave out spin–orbit coupling.", "The remaining notes are on the crystal's structure and ground state.", "In a crystal of molecules, the gap in r²SCAN+rVV10 was typically 35 to 45% narrower than by G₀W₀ in our tests."], "values": {"mean_charges_e": {"Ta": 3.15, "N": -1.19, "H": 0.45, "F": -0.73}, "mean_basin_volumes_Å3": {"Ta": 8.5, "N": 13.4, "H": 3.0, "F": 14.0}}, "structure": {"cell": {"a": 5.058, "b": 11.503, "c": 10.073, "beta": 94.99}, "sites": [["Ta", "4e", 0.0385, 0.137, 0.2275], ["N", "4e", 0.1681, 0.6515, 0.4826], ["N", "4e", 0.2128, 0.2021, 0.639], ["N", "4e", 0.2984, 0.0027, 0.3444], ["H", "4e", 0.0599, 0.609, 0.5483], ["H", "4e", 0.1629, 0.1294, 0.6889], ["H", "4e", 0.1799, 0.1906, 0.5388], ["H", "4e", 0.2044, 0.7328, 0.5201], ["H", "4e", 0.2369, 0.5152, 0.9359], ["H", "4e", 0.2987, 0.5735, 0.793], ["H", "4e", 0.3465, 0.6103, 0.4827], ["H", "4e", 0.4115, 0.2141, 0.6603], ["H", "4e", 0.4881, 0.0338, 0.3554], ["F", "4e", 0.1356, 0.0112, 0.8202], ["F", "4e", 0.1501, 0.5972, 0.108], ["F", "4e", 0.2404, 0.7547, 0.2636], ["F", "4e", 0.2547, 0.222, 0.3644], ["F", "4e", 0.3132, 0.0849, 0.1182]], "relaxed_in": "r²SCAN+rVV10", "starting_structure": "a calculated one from the Materials Project"}, "ground_state": {"method": "r²SCAN+rVV10", "program": "our DFT code", "energy_above_hull_meV_per_atom": 0, "magnetic_order": "none"}, "run_times": {"this_property": ["Our DFT code, r²SCAN+rVV10 single point with Bader charges (72 atoms, 72 k-points): 45 s on 16 vCPUs (Intel Xeon)."]}}